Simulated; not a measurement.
{"formula": "NaPO3", "space_group": "P-1", "property": "phonon spectrum", "method": {"name": "harmonic phonons by finite displacements in r²SCAN", "program": "The DFT code for the forces and phonopy 4.13 for the interpolation, with our own scripts for the force constants and sums", "known_error": "In our tests of r²SCAN on insulators without moments, the highest optical frequency at Γ, without any longitudinal shift, was typically 1.3% from the measured one (91 crystals) and the entropy at 298 K 1.2% (62), with nine in ten within about 6 and 4%, but one soft polar mode was 30% too low."}, "notes": ["The force constants are from frozen waves at 8 distinct wavevectors, on a superlattice that is at least 14 Å across.", "The LO–TO splitting is from Born charges and ε∞ found by perturbation theory with r²SCAN.", "The optical frequencies at Γ are without the shift of the longitudinal modes.", "The sums over the modes are given whether or not the crystal survives to each temperature, and leave out anharmonicity and thermal expansion.", "An instability between the calculated wavevectors could be missed, as could a weak one to a uniform strain.", "The Debye temperature is that of a Debye spectrum with the same mean frequency, and can lie far from the usual one, which rests on the sound waves.", "The dispersion's lines are in the reciprocal axes of the conventional cell, and run from Γ up to the wave that doubles the primitive cell. A point with * is interpolated, which is least sure for the lowest branches, and can make a real mode imaginary. At ζ = 0 the longitudinal modes have their shift for that direction.", "Wavevectors q are in the reciprocal axes of the conventional cell.", "The remaining notes are on the crystal's structure and ground state.", "The gap in r²SCAN is typically 20 to 30% too narrow, by our tests."], "values": {"has_imaginary_modes": false, "highest_frequency_cm-1": 1346, "optical_frequencies_at_gamma_cm-1": [58, 70, 82, 83, 94, 113, 116, 120, 122, 127, 135, 137, 145, 150, 159, 167, 169, 172, 177, 183, 193, 194, 206, 207, 212, 217, 224, 227, 227, 234, 240, 240, 244, 253, 255, 274, 283, 291, 305, 318, 321, 331, 332, 384, 387, 389, 391, 418, 420, 460, 465, 468, 472, 503, 504, 508, 519, 528, 532, 534, 540, 588, 597, 689, 690, 714, 730, 735, 739, 856, 857, 1026, 1031, 1056, 1060, 1087, 1089, 1090, 1094, 1154, 1156, 1256, 1259, 1266, 1274, 1288, 1294], "highest_longitudinal_frequency_at_gamma_cm-1": 1345, "frequencies_at_zone_boundary_cm-1": {"q = (0, 0, 1/2)": [47, 55, 59, 61, 71, 79, 90, 95, 99, 107, 116, 127, 132, 135, 136, 145, 149, 152, 161, 169, 173, 174, 190, 194, 197, 202, 203, 213, 218, 225, 227, 231, 237, 240, 244, 250, 254, 266, 274, 285, 297, 302, 320, 323, 326, 334, 384, 386, 390, 391, 415, 423, 460, 465, 469, 474, 504, 504, 517, 520, 529, 534, 537, 540, 595, 600, 683, 696, 714, 731, 737, 737, 857, 857, 1036, 1042, 1056, 1061, 1090, 1090, 1095, 1097, 1154, 1160, 1256, 1258, 1267, 1268, 1303, 1337], "q = (0, 1/2, 0)": [56, 60, 66, 67, 74, 77, 91, 112, 113, 119, 120, 123, 133, 133, 144, 152, 156, 160, 165, 169, 172, 181, 184, 186, 195, 199, 203, 207, 210, 218, 226, 230, 230, 237, 242, 247, 258, 263, 277, 286, 293, 302, 317, 323, 333, 335, 386, 389, 390, 392, 420, 420, 460, 467, 469, 473, 503, 503, 508, 520, 530, 536, 538, 539, 591, 593, 689, 702, 714, 729, 736, 739, 856, 857, 1036, 1048, 1055, 1060, 1092, 1093, 1095, 1095, 1158, 1162, 1254, 1262, 1267, 1275, 1294, 1321], "q = (0, 1/2, 1/2)": [56, 68, 68, 74, 78, 87, 100, 114, 118, 118, 125, 126, 131, 131, 135, 147, 148, 154, 163, 167, 173, 177, 179, 187, 198, 201, 207, 210, 216, 218, 224, 230, 230, 239, 242, 245, 252, 265, 280, 282, 298, 302, 323, 324, 329, 337, 388, 388, 390, 391, 418, 421, 460, 462, 468, 472, 502, 504, 515, 517, 531, 534, 537, 539, 590, 594, 694, 694, 714, 730, 736, 737, 857, 857, 1028, 1050, 1056, 1059, 1090, 1092, 1095, 1103, 1161, 1162, 1254, 1260, 1263, 1267, 1276, 1345], "q = (1/2, 0, 0)": [63, 73, 76, 89, 90, 92, 97, 105, 109, 116, 116, 119, 134, 136, 139, 152, 155, 158, 159, 160, 177, 182, 185, 189, 197, 199, 208, 210, 224, 224, 230, 230, 234, 239, 241, 241, 246, 249, 262, 268, 307, 311, 314, 315, 342, 344, 356, 360, 395, 398, 434, 439, 451, 454, 474, 475, 486, 488, 530, 541, 552, 556, 557, 575, 594, 599, 664, 669, 713, 716, 751, 753, 939, 939, 989, 1007, 1062, 1062, 1080, 1101, 1129, 1130, 1137, 1139, 1266, 1266, 1267, 1271, 1280, 1286], "q = (1/2, 0, 1/2)": [65, 73, 74, 82, 92, 92, 97, 101, 105, 107, 109, 118, 135, 136, 151, 152, 154, 156, 165, 168, 176, 180, 189, 197, 198, 203, 210, 219, 220, 222, 226, 228, 231, 232, 244, 245, 248, 252, 254, 264, 306, 311, 315, 316, 344, 344, 357, 361, 395, 398, 434, 441, 449, 454, 474, 475, 482, 485, 528, 536, 554, 557, 559, 575, 590, 596, 664, 669, 713, 716, 751, 753, 946, 949, 964, 972, 1062, 1062, 1088, 1098, 1129, 1129, 1139, 1139, 1259, 1261, 1277, 1282, 1288, 1292], "q = (1/2, 1/2, 1/2)": [73, 79, 82, 92, 95, 100, 101, 101, 104, 107, 121, 127, 136, 137, 158, 160, 161, 168, 168, 170, 178, 180, 184, 188, 197, 201, 206, 209, 221, 221, 224, 227, 229, 237, 239, 240, 242, 250, 253, 261, 305, 311, 318, 320, 343, 346, 356, 359, 398, 399, 436, 436, 450, 453, 475, 475, 483, 486, 532, 541, 545, 551, 560, 562, 591, 593, 666, 670, 714, 716, 751, 754, 944, 949, 954, 959, 1062, 1062, 1088, 1108, 1126, 1126, 1143, 1146, 1256, 1258, 1260, 1267, 1305, 1309], "q = (1/2, 1/2, 0)": [74, 78, 88, 91, 93, 99, 105, 105, 111, 114, 122, 129, 133, 139, 147, 151, 154, 156, 174, 174, 177, 183, 184, 190, 197, 199, 209, 210, 218, 219, 223, 225, 228, 236, 237, 240, 242, 250, 257, 265, 307, 311, 317, 319, 342, 345, 356, 358, 398, 399, 437, 438, 448, 453, 474, 475, 485, 488, 531, 535, 551, 553, 561, 561, 592, 594, 666, 670, 714, 716, 751, 755, 943, 952, 958, 960, 1062, 1062, 1088, 1108, 1127, 1128, 1142, 1144, 1260, 1265, 1270, 1271, 1293, 1296]}, "dispersion_cm-1": {"(ζ, 0, 0)": {"ζ = 0": [0, 0, 0, 58, 70, 82, 83, 94, 114, 116, 120, 123, 127, 135, 137, 145, 150, 159, 167, 169, 174, 178, 183, 194, 197, 207, 209, 212, 217, 224, 227, 229, 234, 240, 241, 244, 253, 255, 276, 283, 291, 305, 318, 321, 331, 332, 384, 387, 391, 392, 418, 420, 465, 468, 472, 499, 504, 508, 519, 527, 528, 532, 540, 562, 588, 597, 689, 690, 719, 730, 735, 739, 857, 973, 1031, 1032, 1060, 1067, 1088, 1089, 1094, 1099, 1154, 1156, 1257, 1259, 1266, 1277, 1288, 1294], "ζ = 1/4*": [38, 41, 67, 82, 84, 90, 101, 103, 108, 113, 117, 127, 128, 136, 138, 143, 149, 154, 164, 168, 168, 177, 180, 190, 194, 204, 209, 215, 220, 224, 225, 232, 235, 239, 242, 242, 250, 258, 272, 273, 298, 305, 316, 319, 336, 338, 370, 371, 396, 398, 422, 428, 456, 457, 473, 490, 495, 509, 515, 527, 537, 547, 552, 581, 590, 592, 675, 679, 719, 723, 741, 749, 882, 976, 1002, 1020, 1065, 1066, 1077, 1095, 1112, 1114, 1149, 1150, 1259, 1261, 1269, 1275, 1283, 1292], "ζ = 1/2": [63, 73, 76, 89, 90, 92, 97, 105, 109, 116, 116, 119, 134, 136, 139, 152, 155, 158, 159, 160, 177, 182, 185, 189, 197, 199, 208, 210, 224, 224, 230, 230, 234, 239, 241, 241, 246, 249, 262, 268, 307, 311, 314, 315, 342, 344, 356, 360, 395, 398, 434, 439, 451, 454, 474, 475, 486, 488, 530, 541, 552, 556, 557, 575, 594, 599, 664, 669, 713, 716, 751, 753, 939, 939, 989, 1007, 1062, 1062, 1080, 1101, 1129, 1130, 1137, 1139, 1266, 1266, 1267, 1271, 1280, 1286]}, "(0, ζ, 0)": {"ζ = 0": [0, 0, 0, 58, 70, 82, 83, 94, 115, 116, 121, 125, 127, 135, 137, 145, 150, 160, 167, 169, 172, 177, 183, 193, 194, 207, 212, 213, 217, 224, 227, 227, 235, 240, 244, 252, 253, 273, 283, 286, 291, 305, 318, 321, 331, 331, 386, 387, 389, 391, 419, 420, 460, 468, 471, 472, 504, 504, 510, 519, 528, 534, 537, 540, 588, 597, 689, 701, 714, 730, 736, 739, 857, 857, 1031, 1047, 1058, 1060, 1089, 1090, 1094, 1097, 1156, 1168, 1257, 1259, 1266, 1288, 1291, 1316], "ζ = 1/4*": [33, 34, 61, 64, 70, 83, 89, 102, 111, 114, 119, 122, 128, 138, 140, 151, 151, 159, 165, 169, 174, 178, 181, 189, 197, 204, 209, 212, 215, 218, 227, 228, 232, 239, 243, 250, 253, 273, 278, 285, 292, 304, 318, 322, 332, 333, 386, 389, 390, 391, 419, 420, 460, 467, 469, 473, 503, 504, 509, 519, 529, 535, 537, 540, 589, 595, 689, 702, 714, 729, 736, 739, 856, 857, 1033, 1047, 1057, 1060, 1090, 1091, 1094, 1097, 1157, 1166, 1255, 1261, 1266, 1280, 1294, 1319], "ζ = 1/2": [56, 60, 66, 67, 74, 77, 91, 112, 113, 119, 120, 123, 133, 133, 144, 152, 156, 160, 165, 169, 172, 181, 184, 186, 195, 199, 203, 207, 210, 218, 226, 230, 230, 237, 242, 247, 258, 263, 277, 286, 293, 302, 317, 323, 333, 335, 386, 389, 390, 392, 420, 420, 460, 467, 469, 473, 503, 503, 508, 520, 530, 536, 538, 539, 591, 593, 689, 702, 714, 729, 736, 739, 856, 857, 1036, 1048, 1055, 1060, 1092, 1093, 1095, 1095, 1158, 1162, 1254, 1262, 1267, 1275, 1294, 1321]}, "(0, 0, ζ)": {"ζ = 0": [0, 0, 0, 58, 70, 82, 83, 94, 113, 116, 121, 122, 127, 135, 137, 145, 150, 161, 167, 169, 177, 182, 183, 193, 194, 207, 210, 212, 217, 224, 227, 232, 237, 240, 244, 247, 253, 272, 274, 283, 291, 305, 318, 321, 331, 331, 384, 387, 389, 391, 418, 420, 460, 468, 470, 472, 504, 504, 518, 519, 528, 534, 537, 540, 597, 599, 689, 690, 714, 730, 736, 739, 857, 857, 1031, 1045, 1058, 1060, 1089, 1090, 1094, 1098, 1156, 1157, 1257, 1259, 1266, 1288, 1289, 1336], "ζ = 1/4*": [28, 34, 53, 59, 69, 75, 85, 97, 103, 110, 118, 129, 130, 134, 139, 143, 149, 159, 166, 171, 173, 181, 185, 190, 193, 206, 208, 213, 216, 224, 226, 233, 236, 241, 243, 249, 254, 269, 273, 284, 294, 304, 319, 322, 328, 334, 384, 387, 390, 391, 416, 422, 460, 466, 469, 473, 504, 504, 517, 520, 529, 534, 537, 540, 596, 599, 685, 694, 714, 730, 737, 738, 857, 857, 1033, 1044, 1055, 1062, 1090, 1090, 1094, 1098, 1154, 1159, 1254, 1263, 1264, 1275, 1299, 1336], "ζ = 1/2": [47, 55, 59, 61, 71, 79, 90, 95, 99, 107, 116, 127, 132, 135, 136, 145, 149, 152, 161, 169, 173, 174, 190, 194, 197, 202, 203, 213, 218, 225, 227, 231, 237, 240, 244, 250, 254, 266, 274, 285, 297, 302, 320, 323, 326, 334, 384, 386, 390, 391, 415, 423, 460, 465, 469, 474, 504, 504, 517, 520, 529, 534, 537, 540, 595, 600, 683, 696, 714, 731, 737, 737, 857, 857, 1036, 1042, 1056, 1061, 1090, 1090, 1095, 1097, 1154, 1160, 1256, 1258, 1267, 1268, 1303, 1337]}}, "density_of_states": {"bin_width_cm-1": 100, "percent_of_modes": [8, 20, 17, 11, 8, 10, 2, 4, 1, 2, 6, 4, 6, 1]}, "mean_frequency_cm-1": 477, "mean_frequency_by_element_cm-1": {"Na": 194, "P": 635, "O": 519}, "debye_temperature_of_the_mean_frequency_K": 915, "widest_gap_cm-1": 101, "branch_groups": [{"branches": 46, "range_cm-1": [0, 346], "kinetic_energy_percent": {"O": 50, "Na": 39, "P": 11}}, {"branches": 4, "range_cm-1": [356, 401], "kinetic_energy_percent": {"O": 80, "P": 18}}, {"branches": 2, "range_cm-1": [415, 441], "kinetic_energy_percent": {"O": 85, "P": 14}}, {"branches": 14, "range_cm-1": [448, 600], "kinetic_energy_percent": {"O": 76, "P": 23}}, {"branches": 2, "range_cm-1": [664, 702], "kinetic_energy_percent": {"O": 58, "P": 42}}, {"branches": 4, "range_cm-1": [712, 755], "kinetic_energy_percent": {"P": 62, "O": 38}}, {"branches": 6, "range_cm-1": [856, 1071], "kinetic_energy_percent": {"O": 86, "P": 14}}, {"branches": 4, "range_cm-1": [1077, 1131], "kinetic_energy_percent": {"O": 75, "P": 25}}, {"branches": 2, "range_cm-1": [1137, 1168], "kinetic_energy_percent": {"O": 70, "P": 30}}, {"branches": 6, "range_cm-1": [1254, 1346], "kinetic_energy_percent": {"O": 54, "P": 46}}], "zero_point_energy_meV_per_atom": 88.7, "vibrational_free_energy_meV_per_atom": {"50 K": 89, "100 K": 87, "200 K": 78, "298 K": 63, "600 K": -17, "1000 K": -174}, "vibrational_entropy_J_per_K_mol_atoms": {"50 K": 1.3, "100 K": 4.8, "200 K": 12.1, "298 K": 18.1, "600 K": 31.6, "1000 K": 43.2}, "isochoric_heat_capacity_J_per_K_mol_atoms": {"50 K": 2.9, "100 K": 7.6, "200 K": 13.4, "298 K": 16.7, "600 K": 21.6, "1000 K": 23.5}, "isochoric_specific_heat_at_298_K_J_per_g_K": 0.821, "mean_on_site_force_constant_N_per_m": {"Na": 57, "P": 1036, "O": 383}, "rms_displacement_along_one_axis_at_298_K_Å": {"Na": 0.118, "P": 0.086, "O": 0.115}, "rms_displacement_along_one_axis_at_0_K_Å": {"Na": 0.066, "P": 0.043, "O": 0.063}, "rms_displacement_by_axis_at_298_K_Å": {"Na": {"a": 0.116, "b": 0.117, "c": 0.123}, "P": {"a": 0.077, "b": 0.09, "c": 0.09}, "O": {"a": 0.112, "b": 0.116, "c": 0.117}}}, "measured": ["Measured on NaPO3 (phase not stated): heat capacity 22.1 cal/(mol K) (290 to 319 K, mean over range).", "Measured on NaPO3 (phase not stated): heat capacity 92.5 J/(mol K), or 18.5 J/(K·mol of atoms) (290 to 317 K, heat-treated sample, mean over the temperature range).", "Measured on NaPO3 (rhomb): standard entropy 95.5 J/(mol K) (298 K).", "Measured on NaPO3 (rhomb): standard entropy 95.5 J/(mol K), or 19.1 J/(K·mol of atoms) (298 K).", "Measured on Na3P3O9 (Pnma): standard entropy 68.47 cal/(mol K) (298 K, low-temperature heat capacity)."], "structure": {"cell": {"a": 7.017, "b": 7.066, "c": 7.832, "alpha": 93.61, "beta": 103.12, "gamma": 90.01}, "sites": [["Na", "2i", 0.0551, 0.2516, 0.2799], ["Na", "2i", 0.256, 0.4769, 0.0148], ["Na", "2i", 0.4215, 0.7434, 0.7017], ["P", "2i", 0.0405, 0.7369, 0.3187], ["P", "2i", 0.2806, 0.9461, 0.1162], ["P", "2i", 0.3792, 0.2644, 0.6784], ["O", "2i", 0.0431, 0.5623, 0.2016], ["O", "2i", 0.1271, 0.7334, 0.5099], ["O", "2i", 0.132, 0.9133, 0.2424], ["O", "2i", 0.1772, 0.1839, 0.7105], ["O", "2i", 0.2424, 0.8062, 0.962], ["O", "2i", 0.2755, 0.1541, 0.0956], ["O", "2i", 0.3658, 0.2694, 0.4873], ["O", "2i", 0.4415, 0.4381, 0.7968], ["O", "2i", 0.4893, 0.9124, 0.247]], "relaxed_in": "r²SCAN", "starting_structure": "a calculated one from the Materials Project"}, "ground_state": {"method": "r²SCAN", "program": "dft", "energy_above_hull_meV_per_atom": 0, "magnetic_order": "none"}, "notes_on_the_results": {"notes": ["The zone's boundary is listed only where a wave doubles the cell. The softest mode there has 44% of its kinetic energy on O, 28% on P and 28% on Na, and moves the atoms mostly along b."]}, "run_times": {"this_property": ["r²SCAN single point, 415 runs: from 6 s (30 atoms, 32 k-points) to 63 s (60 atoms, 16 k-points) on 16 vCPUs, summing to 1.9 h.", "r²SCAN DFPT permittivity and Born charges with their ground state (30 atoms, 24 k-points, further k-points of its own for the field's response): 19 s on 16 vCPUs (AMD EPYC).", "phonopy, phonon spectrum and thermal properties from given force constants (30 atoms): 15 s on 4 vCPUs (AMD EPYC).", "phonopy, phonon density of states from given force constants (30 atoms): 7 s on 4 vCPUs (AMD EPYC).", "phonopy, phonon dispersion from given force constants (30 atoms): 2 s on 4 vCPUs (AMD EPYC).", "Together these used 30 vCPU-hours."]}}